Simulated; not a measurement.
{"formula": "C6H12N6O10Zn", "space_group": "P-1", "property": "band gap", "method": {"name": "HSE06, without phonons or spin–orbit coupling, but for the values that name the coupling", "program": "dft"}, "notes": ["Coordinates of k are in the reciprocal axes of the conventional cell."], "values": {"band_gap_eV": 4.08, "gap_type": "indirect", "valence_top_at": "zone-boundary point k = (−0.5, 0.5, 0.5)", "conduction_bottom_at": "zone-boundary point k = (0, 0.5, −0.5)", "least_direct_gap_eV": 4.11, "least_direct_gap_at": "zone-boundary point k = (0, 0.5, 0)", "band_gap_with_spin_orbit_eV": 4.08}, "structure": {"cell": {"a": 6.146, "b": 7.479, "c": 7.887, "alpha": 103.77, "beta": 101.89, "gamma": 109.22}, "sites": [["Zn", "1a", 0, 0, 0], ["C", "2i", 0.3542, 0.1209, 0.3652], ["C", "2i", 0.395, 0.7661, 0.3058], ["C", "2i", 0.4908, 0.0924, 0.5153], ["O", "2i", 0.0479, 0.2301, 0.5764], ["O", "2i", 0.1608, 0.8769, 0.809], ["O", "2i", 0.2284, 0.5105, 0.8058], ["O", "2i", 0.2403, 0.5061, 0.5315], ["O", "2i", 0.2494, 0.2973, 0.0436], ["N", "2i", 0.1714, 0.4149, 0.6354], ["N", "2i", 0.2496, 0.9795, 0.2044], ["N", "2i", 0.2719, 0.8014, 0.1707], ["H", "2i", 0.0855, 0.8408, 0.6769], ["H", "2i", 0.1799, 0.7572, 0.8259], ["H", "2i", 0.2134, 0.3605, 0.9514], ["H", "2i", 0.3278, 0.2589, 0.3769], ["H", "2i", 0.3998, 0.6183, 0.2725], ["H", "2i", 0.4198, 0.3205, 0.0686]], "relaxed_in": "r²SCAN+rVV10", "starting_structure": "a measured one from the Crystallography Open Database"}, "ground_state": {"method": "r²SCAN+rVV10", "program": "dft", "energy_above_hull_meV_per_atom": 422, "band_gap_eV": 2.72, "magnetic_order": "none"}, "notes_on_the_results": {"notes": ["Spin–orbit coupling doesn't change the gap in r²SCAN on this structure, and so is taken not to change HSE06's.", "The remaining notes are on the crystal's structure and ground state.", "Its volume ends 6% smaller than in the measured structure from which it began. The calculation leaves out thermal and zero-point expansion."], "on_the_method": {"known_error": "In our tests on crystals other than halides to which it gave 4 to 6 eV, HSE06 missed 14 measured band gaps by 0.4 eV on average, nearly always too narrow, and 28 edges of absorption by as much, either way."}}, "run_times": {"this_property": ["HSE06 single point with band energies (35 atoms, 36 k-points, bands at 8 k-points): 37 s on 16 vCPUs (AMD EPYC).", "r²SCAN single point, 2 runs (35 atoms): 8 s (36 k-points) and 18 s (150 k-points) on 16 vCPUs (AMD EPYC).", "r²SCAN single point with band energies, 2 runs (35 atoms, 36 k-points): 11 s (bands at 44 k-points) and 20 s (bands at 155 k-points) on 16 vCPUs (AMD EPYC).", "r²SCAN+SOC single point with band energies (35 atoms, 36 k-points, with a search for the band edges over many further k-points): 25 s on 16 vCPUs (AMD EPYC).", "Together these used 32 vCPU-minutes.", "Of these, the runs added for a study of the band edges with spin–orbit coupling (methods run: r²SCAN, r²SCAN+SOC) used 22 vCPU-minutes.", "A calculation may also rest on runs that weren't added for it."]}}